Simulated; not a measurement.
{"formula": "C7H6BNO3", "space_group": "P2_1/c", "property": "effective masses", "method": {"name": "r²SCAN+rVV10 without spin–orbit coupling or phonons, as the bare bands' conductivity masses, averaged over each edge's carriers at 300 K", "program": "The DFT code and BoltzTraP2 26.3.1"}, "notes": ["A carrier's mass is the harmonic mean over directions.", "The distance to the next band is the least at one k-point, among the states within 0.1 eV of the edge.", "A density-of-states mass gives the effective density of states at 300 K, and can lie under the conductivity mass where a band isn't parabolic.", "Values are capped at 50 mₑ. A heavier mass is only rough, and the interpolation's noise can make it far too light.", "Coordinates of k are in the reciprocal axes of the conventional cell.", "The remaining notes are on the crystal's structure and ground state.", "In a crystal of molecules, the gap in r²SCAN+rVV10 was typically 35 to 45% narrower than by G₀W₀ in our tests."], "values": {"electron_mass_mₑ": 4.7, "electron_masses_by_direction_mₑ": {"at 21° from the normal to the bc plane": 2.2, "along b": 6.3, "at 7° from [10−1]": 34}, "electron_density_of_states_mass_mₑ": 8.9, "effective_density_of_conduction_states_at_300_K_per_cm3": 6.7e+20, "conduction_bottom_at": "near k = (0, 0.31, 0)", "distance_to_the_next_conduction_band_eV": 0.0, "hole_mass_mₑ": 25, "hole_masses_by_direction_mₑ": {"at 15° from [10−1]": 19, "along b": 22, "at 8° from [101]": "over 50"}, "hole_density_of_states_mass_mₑ": 19, "effective_density_of_valence_states_at_300_K_per_cm3": 2.1e+21, "valence_top_at": "near k = (0, 0.31, 0)", "distance_to_the_next_valence_band_eV": 0.0}, "structure": {"cell": {"a": 8.817, "b": 6.277, "c": 12.893, "beta": 109.52}, "sites": [["C", "4e", 0.0713, 0.0873, 0.3881], ["C", "4e", 0.1231, 0.0392, 0.2997], ["C", "4e", 0.1236, 0.2283, 0.949], ["C", "4e", 0.2231, 0.1784, 0.2696], ["C", "4e", 0.2265, 0.0872, 0.9213], ["C", "4e", 0.273, 0.1345, 0.8297], ["C", "4e", 0.3707, 0.5195, 0.2946], ["H", "4e", -0.0114, 0.5194, 0.9084], ["H", "4e", 0.0845, 0.6069, 0.7537], ["H", "4e", 0.083, 0.1901, 0.0174], ["H", "4e", 0.2629, 0.1417, 0.2007], ["H", "4e", 0.3232, 0.7017, 0.1193], ["H", "4e", 0.4933, 0.6943, 0.8344], ["B", "4e", 0.2963, 0.6147, 0.488], ["O", "4e", 0.2667, 0.6706, 0.5801], ["O", "4e", 0.3997, 0.7419, 0.4536], ["O", "4e", 0.4013, 0.5016, 0.2062], ["N", "4e", 0.4271, 0.6903, 0.3572]], "relaxed_in": "r²SCAN+rVV10", "starting_structure": "a measured one from the Crystallography Open Database"}, "ground_state": {"method": "r²SCAN+rVV10", "program": "dft", "energy_above_hull_meV_per_atom": 315, "magnetic_order": "none"}, "notes_on_the_results": {"notes": ["Holes, whose edge lies at a point near k = (0, 0.31, 0): 18.8 mₑ at 15° from [10−1], 21.5 along b and 50 at 8° from [101], with a harmonic mean of 25.1. Their density-of-states mass, with all bands and valleys, is 19.0 mₑ. At the edge's own wavevector, the next band lies 0.04 eV lower. Among the states within 0.1 eV of the edge, that vertical distance falls to zero."], "on_the_method": {"known_error": "We have no test on crystals of molecules or on bands as narrow as its electrons' and holes', whose masses depend strongly on the functional, and whose real carriers often hop as small polarons."}}, "run_times": {"this_property": ["r²SCAN+rVV10 single point with band energies, 7 runs (72 atoms, 18 k-points): from 8 s (bands at 2 k-points) to 90 s (bands at 222 k-points) on 16 vCPUs, summing to 5.3 min.", "BoltzTraP2, band interpolation and Boltzmann transport (72 atoms, 10 bands, 572 irreducible k-points): 18 s on 4 vCPUs (AMD EPYC).", "Together these used 86 vCPU-minutes."]}}